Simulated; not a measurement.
{"formula": "Ni4B3", "space_group": "C2/c", "property": "electric field gradients and quadrupole couplings", "method": {"name": "r²SCAN", "program": "our DFT code", "known_error": "In our tests on 74 crystals, 83 quadrupole couplings of various elements lay typically 10% from the measured ones, and within 25% four times in five, though small ones can be far off."}, "notes": ["The gradients are for atoms at rest. Vzz is the tensor's principal value of largest size. A coupling is the size of eQVzz/h, for the isotope's tabulated quadrupole moment Q (Stone, IAEA, INDC(NDS)-0833, 2021). A site's number counts its element's sites in the structure's order."], "caution": "Some of these results are doubtful; see the notes after them.", "structure": {"cell": {"a": 6.302, "b": 4.856, "c": 7.795, "beta": 101.69}, "sites": [["Ni", "8f", 0.0455, 0.2479, 0.4959], ["Ni", "8f", 0.207, 0.4287, 0.7914], ["B", "4e", 0, 0.9191, 0.25], ["B", "8f", 0.2353, 0.0759, 0.9399]], "relaxed_in": "r²SCAN", "starting_structure": "a measured one from the Crystallography Open Database"}, "values": {"sites": {"Ni1": {"Vzz_1e21_V_per_m2": 2.7, "asymmetry": 0.47, "isotope": "61Ni", "quadrupole_coupling_size_MHz": 10.6, "highest_NQR_line_MHz": 5.48}, "Ni2": {"Vzz_1e21_V_per_m2": 4.27, "asymmetry": 0.39, "isotope": "61Ni", "quadrupole_coupling_size_MHz": 16.7, "highest_NQR_line_MHz": 8.56}, "B1": {"Vzz_1e21_V_per_m2": -0.63, "asymmetry": 0.04, "Vzz_axis": "at 55° to its shortest bond (to B)", "isotope": "11B", "quadrupole_coupling_size_MHz": 0.622, "highest_NQR_line_MHz": 0.311}, "B2": {"Vzz_1e21_V_per_m2": 0.32, "asymmetry": 0.94, "Vzz_axis": "at 44° to its shortest bond (to B)", "isotope": "11B", "quadrupole_coupling_size_MHz": 0.309, "highest_NQR_line_MHz": 0.176}}}, "ground_state": {"method": "r²SCAN", "program": "our DFT code", "energy_above_hull_meV_per_atom": 0, "magnetic_order": "none"}, "notes_on_the_results": {"notes": ["By Löwdin's projections, B1's p orbital along the axis of Vzz holds 0.97 electrons, and the two across it 0.90 each on average; B2's p orbital along the axis of Vzz holds 0.89 electrons, and the two across it 0.98 each on average. These counts move charge from anions to cations, so they compare only between sites with like neighbours, and to about 0.03 electron. So small an imbalance says little about the gradient.", "The gradient at Ni1 and Ni2 is less sure than the known error says. In our repeats of gradients over 0.3 × 10²¹ V/m² that passed our other checks, our DFT code's and VASP's sizes differed by over a quarter at 17 of 48 sites of Ni and 12 of 44 of Ir, against 4% of all others.", "At Ni1 and Ni2, a coarser mesh of k-points may change the gradient by up to a quarter, or by 0.04 × 10²¹ V/m² where it is small.", "Where the asymmetry is near 1, Vzz's sign and axis say little."]}, "run_times": {"this_property": ["Our DFT code, r²SCAN single point with electric field gradients, 2 runs (14 atoms): 20 s (1,600 k-points) and 25 s (845 k-points) on 16 vCPUs.", "Our DFT code, r²SCAN single point (14 atoms, 845 k-points): 16 s on 16 vCPUs (AMD EPYC).", "Together these used 16 vCPU-minutes."]}}